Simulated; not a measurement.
{"formula": "NiCO3", "space_group": "Pnma", "property": "electric field gradients and quadrupole couplings", "method": {"name": "r²SCAN+U (U = 2.4 eV on Ni)", "program": "our DFT code", "known_error": "In our tests on 74 crystals, none a known magnet or with a U, 83 quadrupole couplings lay typically 10% from the measured ones, but small ones can be far off, and in four salts with nearly degenerate d orbitals Fe's Mössbauer splittings were mostly 1.6 to 3 times too large."}, "notes": ["The gradients are for atoms at rest. Vzz is the tensor's principal value of largest size. A coupling is the size of eQVzz/h, for the isotope's tabulated quadrupole moment Q (Stone, IAEA, INDC(NDS)-0833, 2021). A site's number counts its element's sites in the structure's order.", "The gradient at Ni is less sure than the known error says. In our repeats of gradients over 0.3 × 10²¹ V/m² that passed our other checks, our DFT code's and VASP's sizes differed by over a quarter at 17 of 48 sites of Ni and 12 of 44 of Ir, against 4% of all others.", "The gradients are those of the magnetic state, whose order, uneven filling of the orbitals or slight distortion can give a site a gradient or an asymmetry that the structure's symmetry forbids. Where it makes a site's atoms differ, the largest is given. An NQR line leaves out the hyperfine field of that order, which would split it.", "The remaining notes are on the crystal's structure and ground state.", "In our tests on oxides of divalent Mn or Ni, the gap in r²SCAN with a U was mostly too narrow, by up to 1.8 eV.", "r²SCAN+U can choose the wrong magnetic order, or give one to a crystal that really has none."], "structure": {"cell": {"a": 5.804, "b": 7.394, "c": 4.357}, "sites": [["Ni", "4a", 0, 0, 0], ["C", "4c", 0.1335, 0.25, 0.4972], ["O", "4c", 0.0512, 0.25, 0.2249], ["O", "8d", 0.1808, 0.0995, 0.6317]], "relaxed_in": "r²SCAN+U (U = 2.4 eV on Ni)", "starting_structure": "a calculated one from the Open Quantum Materials Database"}, "values": {"sites": {"Ni": {"Vzz_1e21_V_per_m2": -1.3, "asymmetry": 0.61, "isotope": "61Ni", "quadrupole_coupling_size_MHz": 5.1, "highest_NQR_line_MHz": 2.7}, "C": {"Vzz_1e21_V_per_m2": 3.26, "asymmetry": 0.01}, "O1": {"Vzz_1e21_V_per_m2": 10.9, "asymmetry": 0.36, "Vzz_axis": "towards a neighbouring C", "isotope": "17O", "quadrupole_coupling_size_MHz": 6.76, "highest_NQR_line_MHz": 1.98}, "O2": {"Vzz_1e21_V_per_m2": -16.3, "asymmetry": 0.57, "Vzz_axis": "at 88° to its shortest bond (to C)", "isotope": "17O", "quadrupole_coupling_size_MHz": 10.1, "highest_NQR_line_MHz": 2.87}}}, "ground_state": {"method": "r²SCAN+U", "program": "our DFT code", "energy_above_hull_meV_per_atom": 56, "magnetic_order": "antiferromagnetic"}, "notes_on_the_results": {"notes": ["By Löwdin's projections, O1's p orbital along the axis of Vzz holds 1.46 electrons, and the two across it 1.73 each on average; O2's p orbital along the axis of Vzz holds 1.88 electrons, and the two across it 1.54 each on average. These counts move charge from anions to cations, so they compare only between sites with like neighbours, and to about 0.03 electron. In our tests such counts followed large changes of a gradient, but not always those of about 10%.", "The remaining notes are on the crystal's structure and ground state.", "The crystal lies 56 meV per atom above another structure of this formula, a measured one (COD 9007712) in space group R-3c."]}, "run_times": {"this_property": ["Our DFT code, r²SCAN+U single point with electric field gradients (20 atoms, 200 k-points, spin-polarised): 25 s on 16 vCPUs (AMD EPYC).", "Our DFT code, r²SCAN+U single point (20 atoms, 200 k-points, spin-polarised): 35 s on 16 vCPUs (AMD EPYC).", "Together these used 16 vCPU-minutes."]}}